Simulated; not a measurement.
{"formula": "C14H6BiClN2O4", "space_group": "P-1", "property": "band gap", "method": {"name": "HSE06, without phonons or spin–orbit coupling, but for the values that name the coupling", "program": "dft", "known_error": "In our tests on 150 semiconductors to which it gave 1 to 4 eV, HSE06 missed the measured gap by 0.3 eV on average, and was up to about 1 eV too narrow in ionic ones."}, "notes": ["The change that spin–orbit coupling makes to the gap is from HSE06 made self-consistent with it.", "Coordinates of k are in the reciprocal axes of the conventional cell."], "structure": {"cell": {"a": 8.599, "b": 8.983, "c": 9.752, "alpha": 110.34, "beta": 115.43, "gamma": 92.33}, "sites": [["Bi", "2i", 0.1267, 0.3091, 0.0251], ["C", "2i", 0.1542, 0.9264, 0.9367], ["C", "2i", 0.1452, 0.548, 0.4615], ["C", "2i", 0.1688, 0.7132, 0.5278], ["C", "2i", 0.2663, 0.7147, 0.2567], ["C", "2i", 0.2675, 0.3002, 0.4667], ["C", "2i", 0.282, 0.4698, 0.5304], ["C", "2i", 0.3393, 0.0107, 0.0744], ["C", "2i", 0.3316, 0.8143, 0.6669], ["C", "2i", 0.3676, 0.9857, 0.7357], ["C", "2i", 0.4111, 0.2372, 0.5356], ["C", "2i", 0.4314, 0.6558, 0.3311], ["C", "2i", 0.4675, 0.9265, 0.136], ["C", "2i", 0.4449, 0.5671, 0.6682], ["C", "2i", 0.4692, 0.7407, 0.7374], ["O", "2i", 0.0582, 0.0134, 0.8751], ["O", "2i", 0.1063, 0.7767, 0.8939], ["O", "2i", 0.1308, 0.6012, 0.1369], ["O", "2i", 0.2648, 0.8596, 0.31], ["N", "2i", 0.3724, 0.1718, 0.1356], ["N", "2i", 0.4168, 0.4961, 0.2665], ["H", "2i", 0.0225, 0.4729, 0.3529], ["H", "2i", 0.0647, 0.7701, 0.4713], ["H", "2i", 0.1451, 0.2194, 0.3615], ["H", "2i", 0.2656, 0.0481, 0.687], ["H", "2i", 0.4045, 0.1075, 0.4865], ["H", "2i", 0.4351, 0.7945, 0.081], ["Cl", "2i", 0.2504, 0.3595, 0.8475]], "relaxed_in": "r²SCAN+rVV10", "starting_structure": "a measured one from the Crystallography Open Database"}, "values": {"band_gap_eV": 3.23, "gap_type": "indirect", "valence_top_at": "zone-boundary point k = (0, 0, 0.5)", "conduction_bottom_at": "zone-boundary point k = (0.5, 0, −0.5)", "least_direct_gap_eV": 3.29, "least_direct_gap_at": "zone-boundary point k = (0, 0, 0.5)", "band_gap_with_spin_orbit_eV": 3.19, "least_direct_gap_with_spin_orbit_eV": 3.25}, "ground_state": {"method": "r²SCAN+rVV10", "program": "dft", "energy_above_hull_meV_per_atom": 195, "band_gap_eV": 2.47, "band_gap_with_spin_orbit_eV": 2.4, "magnetic_order": "none"}, "notes_on_the_results": {"notes": ["The remaining notes are on the crystal's structure and ground state.", "Its volume ends 7% smaller than in the measured structure from which it began. The calculation leaves out thermal and zero-point expansion."]}, "run_times": {"this_property": ["HSE06 single point with band energies (56 atoms, 18 k-points, bands at 6 k-points): 38 s on 32 vCPUs (AMD EPYC).", "HSE06 single point with band energies (56 atoms, 8 k-points, bands at 2 k-points): 27 s on 16 vCPUs (AMD EPYC).", "HSE06+SOC single point with band energies (56 atoms, 8 k-points, bands at 2 k-points): 2.0 min on 32 vCPUs (AMD EPYC).", "Together these used 91 vCPU-minutes."]}}